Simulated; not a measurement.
{"formula": "TiCr2", "space_group": "P6_3/mmc", "property": "relaxed structure and ground state", "method": {"name": "r²SCAN+D3", "program": "dft", "in_general": "The crystal is relaxed with density functional theory in a plane-wave PAW code, using r²SCAN+D3, with spin. That is r²SCAN, a meta-GGA functional, with the D3(BJ) correction for dispersion forces. DFT starts from a learned potential's guess (PET-MAD or PET-OMat) where that lies near the starting structure, and from the starting structure too where the guess goes far. A few collinear magnetic orders are tried wherever a moment survives, and the relaxation keeps the starting symmetry unless such an order lowers it. All this is at 0 K, for perfectly ordered crystals, without zero-point energy, spin–orbit coupling or a Hubbard U. D3 adds an attraction between pairs of atoms, whose strength goes by their elements and their numbers of neighbours. It is used with Becke–Johnson damping and without its three-body term. D4 has one, but its pair terms differ too, since they depend on charges and have other fitted numbers. In the binding between layers, chains or molecules, that difference outweighed the triples in about half of 38 crystals that we compared. For some elements the pairs' strength can change abruptly with the number of neighbours, which put steps of up to 75 meV per atom in the energies of their measured crystals as we scaled the cells. Such steps turned up with Cr, Mn, Fe, Co, Ni, Ge, Mo, Tc, Ru, Pd, In, Sn, W, Re, Tl and Pb, though seldom with some of them.", "caveats": ["r²SCAN puts the magnetic metals Cr, Fe and Co too low in energy beside many of their compounds, so one that has been made can seem unstable, most of all where that element is among its competing phases. In our tests, the formation energies of CoSb, Co₂P, Zr₂Co, HfCo₂, FeGe, FeSi and Cr₃Si lay about 0.1 to 0.2 eV per atom above measured ones, but those of Pt's alloys with Cr or Fe (CrPt₃, FePt, FePt₃ and Fe₃Pt) lay about as far below."]}, "notes": ["r²SCAN puts the magnetic metals Cr, Fe and Co too low in energy beside many of their compounds, so one that has been made can seem unstable, most of all where that element is among its competing phases. In our tests, the formation energies of CoSb, Co₂P, Zr₂Co, HfCo₂, FeGe, FeSi and Cr₃Si lay about 0.1 to 0.2 eV per atom above measured ones, but those of Pt's alloys with Cr or Fe (CrPt₃, FePt, FePt₃ and Fe₃Pt) lay about as far below.", "The dispersion term of r²SCAN+D3 can change abruptly with an atom's number of neighbours. As we scaled measured crystals' cells, this put steps of up to 53 meV per atom in the energies of some with Cr. We didn't check this crystal or its elements' references for such a step. One could make its cell and energy wrong."], "values": {"volume_Å3_per_atom": 13.05, "density_g_per_cm3": 6.44, "formation_energy_eV_per_atom": 0.085, "band_gap_eV": 0.0, "magnetic_order": "none"}, "structure": {"cell": {"a": 4.833, "c": 7.744}, "sites": [["Ti", "4f", "1/3", "2/3", 0.0604], ["Cr", "2a", 0, 0, 0], ["Cr", "6h", 0.8301, 0.6602, 0.25]], "relaxed_in": "r²SCAN+D3", "starting_structure": "a measured one from the Crystallography Open Database", "before_relaxation": {"space_group": "P6_3/mmc", "cell": {"a": 4.932, "c": 8.005}, "sites": [["Ti", "4f", "1/3", "2/3", 0.0625], ["Cr", "2a", 0, 0, 0], ["Cr", "6h", 0.833, 0.666, 0.25]]}}, "measured": ["Measured at an unlisted temperature: a = 4.932 Å and c = 8.005 Å (Dopovidi Akademii Nauk Ukrains'koi RSR, Seriya A: Fiziko-Tekhnichni ta Matematichni Nauki, page 837, 1970; COD 1525361). The relaxed volume is 7.1% smaller. In the measured cell, the relaxed fractional coordinates put every atom within 0.03 Å of its measured place."], "notes_on_the_results": {"notes": ["Relaxed TiCr₂: space group P6_3/mmc, 12 atoms in the primitive cell, 13.05 Å³ per atom, 6.44 g/cm³", "Neighbours: Ti has 12 Cr (3 at 2.77 and 9 at 2.83 Å) and 4 Ti at 2.94 Å. Cr1 has 6 Cr at 2.40 Å and 6 Ti at 2.83 Å [icosahedron]. Cr2 has 6 Cr (2 at 2.37, 2 at 2.40 and 2 at 2.46 Å) and 6 Ti (2 at 2.77 and 4 at 2.83 Å) [icosahedron].", "Formation energy: 0.085 eV per atom, from ω-Ti (space group P6/mmm; r²SCAN+D3 puts this form 22 meV per atom lower than hcp Ti) and antiferromagnetic bcc Cr (space group Im-3m).", "Magnetism: no moments. No lower state came from starting with parallel or opposed spins.", "Band gap (r²SCAN+D3): none, so it is a metal. The density of states at the Fermi level, averaged over about 0.1 eV, is 0.53 per eV per atom."]}, "run_times": {"this_calculation": ["r²SCAN+D3 single point, 11 runs (12 atoms): from 7 s (320 k-points, light settings) to 31 s (320 k-points, spin-polarised, light settings) on 4 vCPUs (AMD EPYC), summing to 2.7 min.", "r²SCAN+D3 single point, 14 runs (spin-polarised, light settings): from 9 s (12 atoms, 320 k-points) to 1.9 min (24 atoms, 160 k-points) on 16 vCPUs, summing to 7.6 min.", "r²SCAN+D3 relaxation, 6 runs: from 5 s (12 atoms, 320 k-points, 6 steps) to 84 s (24 atoms, 120 k-points, spin-polarised, 11 steps) on 16 vCPUs, summing to 3.4 min.", "r²SCAN+D3 single point, 3 runs (12 atoms, spin-polarised, light settings): from 61 s to 2.7 min (both of those: 245 k-points) on 4 vCPUs (AMD EPYC), summing to 4.7 min.", "r²SCAN+D3 single point (24 atoms, 120 k-points, spin-polarised, light settings): 35 s on 16 vCPUs (AMD EPYC).", "r²SCAN+D3 single point with band energies (12 atoms, 320 k-points, bands at 138 k-points): 11 s on 16 vCPUs (Intel Xeon).", "s-dftd3, D3 dispersion energies at several volumes (12 atoms): 1 s on 4 vCPUs (AMD EPYC).", "Together these used 3.6 vCPU-hours."]}}